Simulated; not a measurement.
{"series": "on bare Mo(110): SiL₄ dissociates at its bond to L", "what_changes": "the ligand L", "about": "These values are gathered from the members' own records, and the series may have further members that aren't given here. A pair of members is compared in the methods that have both. The methods disagree on it if two put it in opposite orders, each by more than any stated margin, and it's otherwise too close to tell if one is within that margin. Signs are counted likewise. A percentage is null where the mean size is within the margin. Agreement between methods doesn't show that they're right.", "quantities": [{"quantity": "the barrier from the lowest earlier minimum on the surface to the saddle, in eV", "methods_and_checks": ["Plane-wave PAW DFT on slabs in the DFT code, with no zero-point terms. A learned potential proposed the structures, r²SCAN+rVV10 converged them, and any other method is a single point on those. This sort of step missed our check against measurements. Against 10 barriers from the gas to the dissociation of H₂, CH₄ and NH₃ on elemental metals, derived from experiments, r²SCAN+rVV10 was off by 0.34 eV on average (55% of their mean size), and too low in 9. Of 24 differences over 0.3 eV between those cases, r²SCAN+rVV10 had the right sign in 24, and was off by 0.26 eV (35%) on average. Most of the references are for a rigid face, where ours relaxes. That of H₂ on Ru is on the way in from the gas, where ours is a later saddle. No precursor was checked. RPBE has no dispersion term, so can put a state that dispersion binds, as it does a large adsorbed molecule, far too high. The methods' agreement is therefore also counted without it."], "members": [{"member": "Cl", "note": "Its own record lists a doubt.", "r²SCAN+rVV10": 0.06, "rev-vdW-DF2": 0.05, "RPBE": 0.12}, {"member": "H", "r²SCAN+rVV10": 0.0, "rev-vdW-DF2": 0.0, "RPBE": 0.01}], "agreement": {"margin": 0.03, "all methods but RPBE": {"on_each_member's_sign": {"agree": 1, "disagree": 0, "too_close_to_tell": 1}, "on_each_pair's_order": {"agree": 1, "disagree": 0}}, "all methods": {"on_each_member's_sign": {"agree": 1, "disagree": 0, "too_close_to_tell": 1}, "on_each_pair's_order": {"agree": 1, "disagree": 0}}, "rev-vdW-DF2 against r²SCAN+rVV10": {"on_each_member's_sign": {"agree": 1, "disagree": 0, "too_close_to_tell": 1}, "on_each_pair's_order": {"agree": 1, "disagree": 0}, "mean_difference": -0.005, "mean_absolute_difference_as_percent_of_the_mean_size": null, "mean_absolute_difference_in_changes_between_members_as_percent_of_their_mean_size": 16.7}, "RPBE against r²SCAN+rVV10": {"on_each_member's_sign": {"agree": 1, "disagree": 0, "too_close_to_tell": 1}, "on_each_pair's_order": {"agree": 1, "disagree": 0}, "mean_difference": 0.035, "mean_absolute_difference_as_percent_of_the_mean_size": null, "mean_absolute_difference_in_changes_between_members_as_percent_of_their_mean_size": 83.3}}}, {"quantity": "the largest rise on the whole way from the reactants to the products, any desorption included, in eV", "methods_and_checks": ["Plane-wave PAW DFT on slabs in the DFT code, with no zero-point terms. A learned potential proposed the structures, r²SCAN+rVV10 converged them, and any other method is a single point on those. This sort of step missed our check against measurements. Against 10 barriers from the gas to the dissociation of H₂, CH₄ and NH₃ on elemental metals, derived from experiments, r²SCAN+rVV10 was off by 0.34 eV on average (55% of their mean size), and too low in 9. Of 24 differences over 0.3 eV between those cases, r²SCAN+rVV10 had the right sign in 24, and was off by 0.26 eV (35%) on average. Most of the references are for a rigid face, where ours relaxes. That of H₂ on Ru is on the way in from the gas, where ours is a later saddle. No precursor was checked. RPBE has no dispersion term, so can put a state that dispersion binds, as it does a large adsorbed molecule, far too high. The methods' agreement is therefore also counted without it."], "members": [{"member": "Cl", "note": "Its own record lists a doubt.", "r²SCAN+rVV10": 0.06, "rev-vdW-DF2": 0.05, "RPBE": 0.66}, {"member": "H", "r²SCAN+rVV10": 0.0, "rev-vdW-DF2": 0.0, "RPBE": 0.01}], "agreement": {"margin": 0.03, "all methods but RPBE": {"on_each_member's_sign": {"agree": 1, "disagree": 0, "too_close_to_tell": 1}, "on_each_pair's_order": {"agree": 1, "disagree": 0}}, "all methods": {"on_each_member's_sign": {"agree": 1, "disagree": 0, "too_close_to_tell": 1}, "on_each_pair's_order": {"agree": 1, "disagree": 0}}, "rev-vdW-DF2 against r²SCAN+rVV10": {"on_each_member's_sign": {"agree": 1, "disagree": 0, "too_close_to_tell": 1}, "on_each_pair's_order": {"agree": 1, "disagree": 0}, "mean_difference": -0.005, "mean_absolute_difference_as_percent_of_the_mean_size": null, "mean_absolute_difference_in_changes_between_members_as_percent_of_their_mean_size": 16.7}, "RPBE against r²SCAN+rVV10": {"on_each_member's_sign": {"agree": 1, "disagree": 0, "too_close_to_tell": 1}, "on_each_pair's_order": {"agree": 1, "disagree": 0}, "mean_difference": 0.305, "mean_absolute_difference_as_percent_of_the_mean_size": null, "mean_absolute_difference_in_changes_between_members_as_percent_of_their_mean_size": 983.3}}}, {"quantity": "the saddle's energy from the gas, in eV", "methods_and_checks": ["Plane-wave PAW DFT on slabs in the DFT code, with no zero-point terms. A learned potential proposed the structures, r²SCAN+rVV10 converged them, and any other method is a single point on those. This sort of step missed our check against measurements. Against 10 barriers from the gas to the dissociation of H₂, CH₄ and NH₃ on elemental metals, derived from experiments, r²SCAN+rVV10 was off by 0.34 eV on average (55% of their mean size), and too low in 9. Of 24 differences over 0.3 eV between those cases, r²SCAN+rVV10 had the right sign in 24, and was off by 0.26 eV (35%) on average. Most of the references are for a rigid face, where ours relaxes. That of H₂ on Ru is on the way in from the gas, where ours is a later saddle. No precursor was checked. RPBE has no dispersion term, so can put a state that dispersion binds, as it does a large adsorbed molecule, far too high. The methods' agreement is therefore also counted without it."], "members": [{"member": "Cl", "note": "Its own record lists a doubt.", "r²SCAN+rVV10": -0.71, "rev-vdW-DF2": -0.6, "RPBE": 0.66}, {"member": "H", "r²SCAN+rVV10": -2.78, "rev-vdW-DF2": -2.44, "RPBE": -1.81}], "agreement": {"margin": 0.03, "all methods but RPBE": {"on_each_member's_sign": {"agree": 2, "disagree": 0}, "on_each_pair's_order": {"agree": 1, "disagree": 0}}, "all methods": {"on_each_member's_sign": {"agree": 1, "disagree": 1}, "on_each_pair's_order": {"agree": 1, "disagree": 0}}, "rev-vdW-DF2 against r²SCAN+rVV10": {"on_each_member's_sign": {"agree": 2, "disagree": 0}, "on_each_pair's_order": {"agree": 1, "disagree": 0}, "mean_difference": 0.225, "mean_absolute_difference_as_percent_of_the_mean_size": 12.9, "mean_absolute_difference_in_changes_between_members_as_percent_of_their_mean_size": 11.1}, "RPBE against r²SCAN+rVV10": {"on_each_member's_sign": {"agree": 1, "disagree": 1}, "on_each_pair's_order": {"agree": 1, "disagree": 0}, "mean_difference": 1.17, "mean_absolute_difference_as_percent_of_the_mean_size": 67.0, "mean_absolute_difference_in_changes_between_members_as_percent_of_their_mean_size": 19.3}}}, {"quantity": "the adsorption energy, in eV", "methods_and_checks": ["Plane-wave PAW DFT on slabs in the DFT code, with no zero-point terms. A learned potential proposed the structures, r²SCAN+rVV10 converged them, and any other method is a single point on those. This sort of step missed our check against measurements. Against 10 barriers from the gas to the dissociation of H₂, CH₄ and NH₃ on elemental metals, derived from experiments, r²SCAN+rVV10 was off by 0.34 eV on average (55% of their mean size), and too low in 9. Of 24 differences over 0.3 eV between those cases, r²SCAN+rVV10 had the right sign in 24, and was off by 0.26 eV (35%) on average. Most of the references are for a rigid face, where ours relaxes. That of H₂ on Ru is on the way in from the gas, where ours is a later saddle. No precursor was checked. RPBE has no dispersion term, so can put a state that dispersion binds, as it does a large adsorbed molecule, far too high. The methods' agreement is therefore also counted without it."], "members": [{"member": "Cl", "note": "Its own record lists a doubt.", "r²SCAN+rVV10": -0.77, "rev-vdW-DF2": -0.65, "RPBE": 0.54}, {"member": "H", "r²SCAN+rVV10": -2.78, "rev-vdW-DF2": -2.44, "RPBE": -1.81}], "agreement": {"margin": 0.03, "all methods but RPBE": {"on_each_member's_sign": {"agree": 2, "disagree": 0}, "on_each_pair's_order": {"agree": 1, "disagree": 0}}, "all methods": {"on_each_member's_sign": {"agree": 1, "disagree": 1}, "on_each_pair's_order": {"agree": 1, "disagree": 0}}, "rev-vdW-DF2 against r²SCAN+rVV10": {"on_each_member's_sign": {"agree": 2, "disagree": 0}, "on_each_pair's_order": {"agree": 1, "disagree": 0}, "mean_difference": 0.23, "mean_absolute_difference_as_percent_of_the_mean_size": 13.0, "mean_absolute_difference_in_changes_between_members_as_percent_of_their_mean_size": 10.9}, "RPBE against r²SCAN+rVV10": {"on_each_member's_sign": {"agree": 1, "disagree": 1}, "on_each_pair's_order": {"agree": 1, "disagree": 0}, "mean_difference": 1.14, "mean_absolute_difference_as_percent_of_the_mean_size": 64.2, "mean_absolute_difference_in_changes_between_members_as_percent_of_their_mean_size": 16.9}}}, {"quantity": "the reaction energy, in eV", "methods_and_checks": ["Plane-wave PAW DFT on slabs in the DFT code, with no zero-point terms. A learned potential proposed the structures, r²SCAN+rVV10 converged them, and any other method is a single point on those. This sort of step missed our check against measurements. Against 10 barriers from the gas to the dissociation of H₂, CH₄ and NH₃ on elemental metals, derived from experiments, r²SCAN+rVV10 was off by 0.34 eV on average (55% of their mean size), and too low in 9. Of 24 differences over 0.3 eV between those cases, r²SCAN+rVV10 had the right sign in 24, and was off by 0.26 eV (35%) on average. Most of the references are for a rigid face, where ours relaxes. That of H₂ on Ru is on the way in from the gas, where ours is a later saddle. No precursor was checked. RPBE has no dispersion term, so can put a state that dispersion binds, as it does a large adsorbed molecule, far too high. The methods' agreement is therefore also counted without it."], "members": [{"member": "Cl", "note": "Its own record lists a doubt.", "r²SCAN+rVV10": -3.75, "rev-vdW-DF2": -3.54, "RPBE": -2.01}, {"member": "H", "r²SCAN+rVV10": -3.23, "rev-vdW-DF2": -2.85, "RPBE": -2.21}], "agreement": {"margin": 0.03, "all methods but RPBE": {"on_each_member's_sign": {"agree": 2, "disagree": 0}, "on_each_pair's_order": {"agree": 1, "disagree": 0}}, "all methods": {"on_each_member's_sign": {"agree": 2, "disagree": 0}, "on_each_pair's_order": {"agree": 0, "disagree": 1}}, "rev-vdW-DF2 against r²SCAN+rVV10": {"on_each_member's_sign": {"agree": 2, "disagree": 0}, "on_each_pair's_order": {"agree": 1, "disagree": 0}, "mean_difference": 0.295, "mean_absolute_difference_as_percent_of_the_mean_size": 8.5, "mean_absolute_difference_in_changes_between_members_as_percent_of_their_mean_size": 32.7}, "RPBE against r²SCAN+rVV10": {"on_each_member's_sign": {"agree": 2, "disagree": 0}, "on_each_pair's_order": {"agree": 0, "disagree": 1}, "mean_difference": 1.38, "mean_absolute_difference_as_percent_of_the_mean_size": 39.5, "mean_absolute_difference_in_changes_between_members_as_percent_of_their_mean_size": 138.5}}}]}